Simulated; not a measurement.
{"formula": "Li2MoO4", "space_group": "R-3", "property": "surface energy and band edges", "of": {"face": "(2 1 -3 1)", "termination": "Li, with Li at 0.10 Å and O at 0.28 Å beneath it as cut"}, "method": {"name": "r²SCAN on a slab, with HSE06 for the band edges that are marked so", "program": "dft", "known_error": "In our tests on ten faces, ionisation energies were on average 0.4 eV off in HSE06 and 0.8 in r²SCAN, and up to 1.1 and 1.7 too low (MgO), and seven faces' affinities 0.3 and 0.4 eV off on average, and up to 0.9 and 1.2; the surface energy is untested."}, "notes": ["The band edges are the crystal's own, and leave out the face's states in the gap.", "The cut breaks 11.9 Li–O (1.93 to 1.98 Å) bonds per nm², for the two new faces together.", "The slab is bare and stoichiometric. A learned potential (PET-OMat) chose its cut and starting positions, from which r²SCAN relaxed it, with its middle held. A reconstruction may have been missed.", "The remaining notes are on the crystal's structure and ground state.", "In a wide-gap oxide of Ti, V, Nb, Ta, Mo or W, the gap in r²SCAN is typically 0 to 15% below the measured edge of absorption, by our tests."], "caution": "Some of these results are doubtful; see the notes after them.", "values": {"surface_energy_J_per_m2": 0.42, "ionisation_energy_eV": 7.42, "electron_affinity_eV": 2.58, "ionisation_energy_hse06_eV": 8.21, "electron_affinity_hse06_eV": 2.26, "gap_at_face_eV": 4.68, "filled_surface_states_above_valence_top_eV": 0.16, "tensile_surface_stress_averaged_over_directions_N_per_m": 0.0, "outer_atoms_move_out_from_slab_middle_A": {"Li": -0.66}}, "structure": {"cell": {"a": 14.309, "c": 9.535}, "sites": [["Li", "18f", 0.0191, 0.2116, 0.4138], ["Li", "18f", 0.0231, 0.2139, 0.0849], ["Mo", "18f", 0.0194, 0.215, 0.7493], ["O", "18f", 0.0014, 0.3282, 0.7482], ["O", "18f", 0.0876, 0.2138, 0.5952], ["O", "18f", 0.0896, 0.2152, 0.9028], ["O", "18f", 0.0985, 0.2086, 0.2498]], "relaxed_in": "r²SCAN", "starting_structure": "a measured one from the Crystallography Open Database", "slab": {"atoms": 210, "thickness_A": 21.0, "surface_cell": {"a": 8.85, "b": 15.16, "gamma": 87.3}}}, "ground_state": {"method": "r²SCAN", "program": "dft", "energy_above_hull_meV_per_atom": 0, "magnetic_order": "none"}, "notes_on_the_results": {"notes": ["Relaxing forms new Li–O bonds of 1.97 Å in place of severed ones.", "It moves Li atoms by up to 1.1 Å, so the values are of a face that has rearranged, and may no longer end as it was cut."]}, "run_times": {"this_property": ["The learned potential PET-OMat, first guess at the structure, which DFT may not use (42 atoms): 9 s on 4 vCPUs (AMD EPYC).", "The learned potential PET-OMat, screening and relaxations of candidate slabs, 4 runs: from 3.7 min (at most 128 atoms, 1 face) to 16 min (at most 200 atoms, 6 faces) on 16 vCPUs, summing to 38 min.", "r²SCAN relaxation in a fixed cell, 6 runs (4 k-points, cell with vacuum): from 22 s (84 atoms, 7 steps) to 2.7 min (210 atoms, 5 steps) on 16 vCPUs, summing to 7.8 min.", "r²SCAN single point, 13 runs: from 15 s (42 atoms, 36 k-points) to 2.5 min (210 atoms, 6 k-points, cell with vacuum) on 16 vCPUs, summing to 11 min.", "r²SCAN single point with band energies, 4 runs: from 4 s (42 atoms, 3×3×3 k-mesh, bands at 1 k-point) to 3.1 min (126 atoms, 9 k-points, bands at 20 k-points, cell with vacuum) on 16 vCPUs, summing to 7.8 min.", "HSE06 single point with band energies (42 atoms, 3×3×3 k-mesh, bands at 2 k-points): 1.9 min on 16 vCPUs (Intel Xeon).", "HSE06 single point, 3 runs (cell with vacuum): from 2.0 min (84 atoms, 4 k-points) to 3.0 min (126 atoms, 2 k-points) on 16 vCPUs (Intel Xeon), summing to 7.1 min.", "Together these used 20 vCPU-hours.", "These runs were for 3 cuts of its faces together."]}}